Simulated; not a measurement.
{"formula": "ZnV2O6", "space_group": "Pbcn", "property": "elastic stiffness", "method": {"name": "r²SCAN, from the stresses under strains of about 1% with the atoms relaxed, at 0 K", "program": "dft", "known_error": "In our tests of r²SCAN on semiconductors and insulators without moments, the bulk modulus was typically 6% from the measured one (167 crystals), and the shear modulus 4%, mostly too high (57)."}, "notes": ["The constants are the independent ones, in Voigt's notation, with x along a and y in the plane of a and b.", "The first three moduli are a polycrystal's, as Hill's means of Reuss's and Voigt's bounds, and they give the sound speeds and the Debye temperature. The hydrostatic bulk modulus is a single crystal's, in the limit of zero pressure. The minimum conductivity is Cahill's estimate of what vibrations alone would carry in the same solid fully disordered, at high temperature, and isn't the crystal's.", "An elastically stable crystal can still have unstable vibrations.", "The remaining notes are on the crystal's structure and ground state.", "In our tests on thirteen oxides of pentavalent V, the gap in r²SCAN was from 13% narrower than the measured one to 30% wider, and more often wider."], "caution": "The crystal's structure or ground state is in some doubt; see the notes after the results.", "structure": {"cell": {"a": 13.515, "b": 5.589, "c": 4.778}, "sites": [["Zn", "4c", 0, 0.188, 0.25], ["V", "8d", 0.1627, 0.3158, 0.7464], ["O", "8d", 0.0837, 0.1247, 0.5988], ["O", "8d", 0.0984, 0.3997, 0.0516], ["O", "8d", 0.2467, 0.3644, 0.4046]], "relaxed_in": "r²SCAN", "starting_structure": "a calculated one from the Materials Cloud three-dimensional crystals database, as copied in the data set Massive Atomic Diversity"}, "values": {"bulk_modulus_GPa": 161, "shear_modulus_GPa": 61.4, "young_modulus_GPa": 163, "poisson_ratio": 0.33, "elastically_stable": true, "elastic_constants_GPa": {"C11": 267, "C12": 104, "C13": 127, "C22": 210, "C23": 123, "C33": 283, "C44": 70.3, "C55": 90.7, "C66": 31.5}, "density_g_per_cm3": 4.84, "hydrostatic_bulk_modulus_GPa": 159, "bulk_modulus_bounds_GPa": [159, 163], "shear_modulus_bounds_GPa": [57.2, 65.6], "universal_anisotropy_index": 0.76, "bulk_over_shear_modulus": 2.62, "young_moduli_along_x_y_z_GPa": [195, 145, 191], "linear_compressibilities_along_x_y_z_per_TPa": [1.93, 3.02, 1.36], "longitudinal_sound_speed_km_per_s": 7.08, "transverse_sound_speed_km_per_s": 3.56, "mean_sound_speed_km_per_s": 3.99, "debye_temperature_K": 551, "minimum_lattice_thermal_conductivity_W_per_m_K": 1.7}, "measured": ["Measured on ZnV2O6 (monoclinic ambient phase, C2/m): bulk modulus 129 GPa (300 K, high-pressure synchrotron powder XRD).", "Measured on ZnV2O6 (C2): density 4.38 g/cm³ (single crystal, X-ray density).", "Measured on ZnV2O6 (C2): density 4350 kg/m³."], "ground_state": {"method": "r²SCAN", "program": "dft", "energy_above_hull_meV_per_atom": 10, "magnetic_order": "none"}, "notes_on_the_results": {"notes": ["The remaining notes are on the crystal's structure and ground state.", "Another structure of this formula, one from the Materials Project in space group C2/m, lies 6 meV per atom below the crystal."]}, "run_times": {"this_property": ["r²SCAN relaxation in a fixed cell for the elastic constants, 7 runs (36 atoms, 60 k-points): from 8 s (1 step) to 42 s (8 steps) on 16 vCPUs (AMD EPYC), summing to 3.7 min."]}}